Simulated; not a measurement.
{"material": "amorphous Hf₈₅Lu₉Si₆ oxynitride with 50% N", "nominal_atomic_percent": {"Hf": 33.15, "Lu": 3.51, "N": 30.5, "O": 30.5, "Si": 2.34}, "how_its_cells_were_made": "The learned potential PET-MAD-S 1.6 cooled 6 melts of about 100 atoms (starting temperature 4300 to 4500 K) at 97 to 300 K/ps, with its pressure corrected to DFT's, to 45% of their starting temperature, and then to 300 K in a few ps. VASP, in r²SCAN+rVV10 without spin, then relaxed each glass's atoms and volume at 0 K. Springs kept the hot anions from pairing. So fast a quench leaves more disorder than a real glass has, and the composition may really crystallise or unmix.", "cell": "Number 2 of 6. One cell's values scatter about the glass's.", "atoms_in_the_cell": {"Hf": 33, "Lu": 3, "N": 31, "O": 30, "Si": 3}, "structure": {"method": "A learned potential's quench, last relaxed in r²SCAN+rVV10 by our DFT code.", "cubic_cell_side_angstrom": 10.85, "positions_angstrom": {"Hf": [[1.22, 8.79, 1.98], [10.12, 6.43, 2.17], [7.35, 4.34, 8.42], [1.42, 7.62, 9.27], [2.94, 0.13, 7.76], [0.25, 1.65, 1.07], [1.56, 4.83, 7.19], [4.46, 5.25, 6.16], [4.39, 6.16, 9.08], [4.69, 6.66, 3.13], [9.93, 5.82, 5.51], [7.9, 8.69, 3.37], [9.15, 9.35, 0.28], [10.09, 3.05, 4.22], [3.1, 2.24, 4.65], [5.31, 10.63, 5.42], [5.34, 9.09, 1.13], [8.37, 1.62, 9.74], [7.94, 1.0, 2.56], [8.27, 10.5, 6.29], [9.06, 7.27, 8.68], [7.04, 7.24, 6.0], [6.89, 6.36, 0.33], [10.4, 4.26, 9.86], [0.04, 10.14, 8.0], [10.45, 2.27, 7.3], [6.18, 9.14, 8.83], [2.78, 3.06, 9.61], [5.37, 1.41, 10.7], [1.91, 5.3, 0.98], [7.45, 5.21, 3.29], [5.23, 2.25, 7.67], [2.37, 7.87, 6.22]], "Lu": [[0.16, 0.09, 4.75], [6.43, 2.61, 4.88], [1.82, 5.44, 4.06]], "N": [[10.41, 8.63, 9.54], [2.78, 4.12, 5.63], [6.56, 2.55, 9.23], [2.93, 6.5, 7.56], [5.94, 5.82, 4.68], [3.42, 5.1, 2.38], [9.95, 8.54, 1.95], [1.39, 3.38, 0.45], [1.45, 0.02, 1.42], [4.16, 10.62, 0.35], [0.86, 6.62, 5.74], [6.78, 9.08, 5.09], [7.77, 8.61, 7.61], [6.4, 7.48, 2.17], [8.03, 3.28, 3.7], [3.88, 4.18, 8.29], [9.28, 0.54, 8.2], [5.28, 7.82, 10.3], [1.01, 3.35, 8.56], [3.83, 8.6, 2.57], [4.68, 2.98, 3.58], [9.05, 3.27, 8.5], [3.99, 1.31, 6.24], [10.47, 4.98, 3.59], [6.67, 0.92, 6.55], [1.11, 0.73, 6.87], [1.32, 6.8, 2.33], [8.52, 6.88, 4.25], [10.63, 3.98, 6.09], [3.94, 1.48, 9.06], [1.91, 9.02, 7.9]], "O": [[8.48, 5.58, 9.71], [10.19, 9.53, 6.25], [9.54, 0.41, 0.31], [6.44, 0.73, 3.83], [1.74, 0.26, 9.61], [9.6, 2.83, 0.13], [8.44, 5.99, 7.01], [8.37, 5.64, 1.52], [1.15, 2.07, 4.08], [9.95, 1.59, 2.7], [5.88, 4.89, 1.91], [3.73, 0.31, 3.78], [9.51, 1.49, 5.57], [6.79, 10.68, 9.91], [4.79, 9.84, 7.6], [10.82, 5.8, 0.35], [4.34, 3.02, 0.7], [3.69, 9.23, 5.32], [7.07, 1.72, 0.95], [6.12, 3.9, 6.71], [5.99, 5.17, 9.84], [8.91, 10.36, 4.04], [0.11, 6.11, 8.49], [2.69, 6.13, 10.23], [3.49, 6.69, 4.82], [2.1, 8.77, 0.04], [7.39, 9.93, 1.69], [5.6, 6.63, 7.41], [1.59, 9.42, 3.93], [7.91, 7.97, 10.31]], "Si": [[2.46, 10.46, 0.11], [3.24, 9.63, 3.77], [4.57, 3.84, 2.14]]}}, "density": {"method": "The volume that VASP's r²SCAN+rVV10 gave after the learned potential's quench.", "known_error": "It was 4% from the measured density (root mean square) in 45 oxide glasses and dense films.", "g_per_cm3": 9.64}, "thermal_conductivity": {"method": "Calculated by the harmonic theory of Allen and Feldman, in r²SCAN+rVV10 without spin, by our plane-wave PAW DFT code. That relaxed the cell's atoms again at its volume, to 0.003 eV/Å, and found its force constants by perturbation theory, at 500 eV and Γ. They were interpolated to 4×4×4 wavevectors, with the long-ranged forces of the Born charges. A mode's diffusivity sums its couplings to the others by the heat flux, and we gave that sum's delta function a Gaussian's standard deviation of 1.1 meV, which is four spacings of the lower half of the modes. The modes have Bose–Einstein statistics, and the structure is frozen at every temperature. Anharmonicity, the long free paths of sound waves, any electrons' heat and a film's interfaces are left out.", "known_error": "It usually reads low, and it failed its check on films. For about 55 bulk oxide glasses at room temperature, it gave a median 0.8 of the measured value, and 0.65 to 1.1 for eight in ten. About a quarter of those were measured as diffusivities, which we multiplied by our own heat capacities. For 19 oxide and nitride films the median was 0.8 too, but that range was 0.5 to 1.6, and it predicted the changes between one laboratory's films no better than assuming none. In–Zn and In–Ga–Zn oxides read 0.45 to 0.75, and no oxide of Hf or Zr could be checked. Other temperatures are nearly unchecked, and the cold values can be much lower still, as Si₃N₄'s was at 100 K.", "at_300_k_w_per_m_k": 0.768, "along_x_y_and_z_at_300_k_w_per_m_k": [0.824, 0.743, 0.737], "by_temperature_w_per_m_k": {"100 K": 0.392, "150 K": 0.526, "200 K": 0.631, "250 K": 0.71, "300 K": 0.768, "400 K": 0.841, "500 K": 0.883, "600 K": 0.908}}, "dielectric_response": {"method": "Perturbation theory in r²SCAN+rVV10 by our DFT code, on a shifted 2×2×2 mesh, with the ions' part from the harmonic modes at Γ. One soft mode can dominate that part in a cell.", "known_error": "These weren't themselves checked against measurements. In 356 oxide cells both constants were a median 2% above those of a method in VASP, whose static constant erred by about 25% against measured oxides. That one was 1.6 to 1.8 times too high for five of nine films with much La or Zr, and only 0.4 to 0.6 of the four highest measured constants, those of Nb₂O₅, SrTa₂O₆, LaLuO₃ and a bismuth borate.", "electronic_dielectric_constant": 5.8, "static_dielectric_constant": 26.2, "mean_born_charges_e": {"Hf": 4.82, "Lu": 3.61, "N": -3.27, "O": -2.64, "Si": 3.55}}, "notes_on_the_results": {"remarks": ["2 of the 6 melts showed Bragg peaks at first, and ended amorphous only when cooled again, faster."]}, "run_times": ["r²SCAN+rVV10 relaxation, perturbation theory with a field and Allen–Feldman sums in our DFT code (100 atoms): 993 s on 16 vCPUs (AMD EPYC)."]}